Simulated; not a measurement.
{"formula": "Cu4SnP10", "space_group": "R3m", "property": "self-trapping of a carrier as a small polaron", "of": {"carrier": "electron"}, "method": {"name": "r²SCAN supercell at one k-point, searched from several distortions in PBEsol, with the carrier's self-interaction avoided by taking its energy from an orbital of the distorted, neutral cell and its forces from a run with a twentieth of it", "program": "VASP 6.6.1, with our DFT code for the permittivities", "known_error": "In 34 cases in oxides and halides, of which only three were free holes, it agreed with measurement on whether a carrier traps itself."}, "notes": ["A starting distortion around a single atom was calculated for Sn and Cu, and for no other element.", "Only a few of the crystal's bonds and sites were distorted, so a trap elsewhere isn't ruled out.", "The values leave out spin–orbit coupling."], "structure": {"cell": {"a": 7.276, "c": 17.762}, "sites": [["Cu", "3a", 0, 0, 0], ["Cu", "9b", 0.1632, 0.8368, 0.2067], ["Sn", "3a", 0, 0, 0.4279], ["P", "3a", 0, 0, 0.873], ["P", "9b", 0.1631, 0.8369, 0.832], ["P", "9b", 0.1647, 0.8353, 0.7092], ["P", "9b", 0.1713, 0.8287, 0.3326]], "relaxed_in": "r²SCAN", "starting_structure": "a calculated one from the Materials Project"}, "values": {"trapping_energy_eV": 0.0}, "ground_state": {"method": "r²SCAN", "program": "our DFT code", "energy_above_hull_meV_per_atom": 0, "magnetic_order": "none"}, "notes_on_the_results": {"notes": ["The supercell has 60 atoms, and its images lie 10.3 Å apart. In that cell, at one mean-value k-point, away from Γ, VASP relaxed four starting distortions with PBEsol, in which none bound the electron, and then the likeliest of them with r²SCAN. In r²SCAN, at that k-point, the undistorted cell's lowest empty orbital is 36% on Sn, 34% on P and 29% on Cu, counting only what lies within spheres about the atoms, which would miss much of it if it is s-like.", "No self-trapped electron was found. From the likeliest starting structure it spread too far to count as localised in both functionals, even when the forces that it exerts on the atoms were artificially increased. So the trapping energy is given as 0. A large polaron, wider than the cell, isn't ruled out.", "The remaining notes are on the crystal's structure and ground state.", "At its size, the gap in r²SCAN is typically 20 to 40% too narrow, by our tests, and can be under half the real one."]}, "run_times": {"this_property": ["Our DFT code, r²SCAN single point (15 atoms, 50 k-points): 9 s on 4 vCPUs (Intel Xeon Platinum 8488C).", "Our DFT code, r²SCAN DFPT Γ-point phonons, permittivity and Born charges with their ground state (15 atoms, 108 k-points, 6×6×6 k-mesh for the density and further k-points of its own for the field's response): 2.6 min on 16 vCPUs (AMD EPYC)."]}}